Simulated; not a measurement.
{"formula": "CdIn2SnAs4", "space_group": "I-42m", "property": "surface energy and work function", "of": {"face": "(1 0 1)", "termination": "half a plane of Cd, with As at 0.70 Å beneath it as cut"}, "method": {"name": "r²SCAN+rVV10 on a slab", "program": "dft", "known_error": "In our r²SCAN tests, work functions were 0.2 eV too low on average and up to 0.7 (37 faces of 16 crystals), and five elements' mean surface energies within 21% of measurement; compounds' are untested."}, "notes": ["The surface stress is rough: in our test on one face of a metal, it went from 0.8 to 1.9 N/m with the mesh and the thickness.", "The cut leaves half of one plane on each side, and a face that ends in a whole plane can have very different values.", "The cut breaks 4.9 Cd–As (2.64 Å) and 4.9 In–As (2.64 Å) bonds per nm², for the two new faces together.", "The slab is bare and stoichiometric. A learned potential (PET-OMat) chose its cut and starting positions, from which r²SCAN+rVV10 relaxed it. A reconstruction may have been missed, and no other thickness was tried.", "The values leave out spin–orbit coupling."], "caution": "Some of these results are doubtful; see the notes after them.", "values": {"surface_energy_J_per_m2": 0.84, "work_function_eV": null, "tensile_surface_stress_averaged_over_directions_N_per_m": 0.2, "outer_atoms_move_out_from_slab_middle_A": {"Cd": -0.95}}, "structure": {"cell": {"a": 6.101, "c": 12.059}, "sites": [["Cd", "2a", 0, 0, 0], ["In", "4d", 0, 0.5, 0.25], ["Sn", "2b", 0, 0, 0.5], ["As", "8i", 0.248, 0.248, 0.3757]], "relaxed_in": "r²SCAN+rVV10", "starting_structure": "a calculated one, made by putting other elements into a structure from the Materials Project or the Crystallography Open Database and relaxing it with the learned potential PET-OMat", "slab": {"atoms": 48, "thickness_A": 16.3, "surface_cell": {"a": 6.1, "b": 13.51, "gamma": 90.0}}}, "ground_state": {"method": "r²SCAN+rVV10", "program": "dft", "energy_above_hull_meV_per_atom": 1, "magnetic_order": "none"}, "notes_on_the_results": {"notes": ["The crystal has next to no gap, but the slab has one of 0.35 eV, and its Fermi level is taken at the middle of that. So its levels are unreliable, and aren't given as values.", "Relaxing moves Cd atoms by up to 1.1 Å, so the values are of a face that has rearranged, and may no longer end as it was cut.", "Another cut of this face gives 0.96 J/m², as the mean of its two sides.", "The remaining notes are on the crystal's structure and ground state.", "The ground state's bands, in r²SCAN+rVV10, touch or overlap only slightly, and that functional can close a real gap."]}, "run_times": {"this_property": ["The learned potential PET-OMat, first guess at the structure, which DFT may not use (8 atoms): 7 s on 4 vCPUs (AMD EPYC).", "The learned potential PET-OMat, screening and relaxations of candidate slabs, 3 runs (at most 112 atoms): from 57 s (1 face) to 4.4 min (13 faces) on 16 vCPUs (AMD EPYC), summing to 6.4 min.", "r²SCAN+rVV10 relaxation in a fixed cell, 6 runs (cell with vacuum): from 39 s (24 atoms, 36 k-points, 4 steps) to 6.2 min (48 atoms, 18 k-points, 15 steps) on 16 vCPUs (AMD EPYC), summing to 17 min.", "r²SCAN+rVV10 single point, 12 runs: from 21 s (8 atoms, 1,024 k-points) to 2.7 min (48 atoms, 45 k-points, cell with vacuum) on 16 vCPUs (AMD EPYC), summing to 15 min.", "r²SCAN+rVV10 single point with band energies, 5 runs (cell with vacuum): from 42 s (24 atoms, 81 k-points, bands at 16 k-points) to 4.0 min (48 atoms, 45 k-points, bands at 17 k-points) on 16 vCPUs (AMD EPYC), summing to 13 min.", "Together these used 14 vCPU-hours.", "These runs were for 6 cuts of its faces together."]}}